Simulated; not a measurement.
{"formula": "PtSnTe", "space_group": "P2_13", "property": "band gap", "method": {"name": "HSE06, without phonons or spin–orbit coupling, but for the values that name the coupling", "program": "dft", "known_error": "In our tests on nine compounds of Pd, Pt or Ir without moments, none an oxide, fluoride or chloride, HSE06 missed the measured gap by 0.3 eV on average, either way."}, "notes": ["HSE06's band edges were sought on its k-mesh, at points where the ground state's bands lie at or near their edges, and where its own levels pointed to a narrower gap. So a place that symmetry doesn't fix is usually taken from those bands, and is only rough.", "The change that spin–orbit coupling makes to the gap is from HSE06 made self-consistent with it.", "Coordinates of k are in the reciprocal axes of the conventional cell."], "caution": "The crystal's structure or ground state is in some doubt; see the notes after the results.", "structure": {"cell": {"a": 6.544}, "sites": [["Pt", "4a", 0.2533, 0.2533, 0.2533], ["Sn", "4a", 0.8761, 0.8761, 0.8761], ["Te", "4a", 0.6231, 0.6231, 0.6231]], "relaxed_in": "r²SCAN", "starting_structure": "a calculated one from the Materials Project"}, "values": {"band_gap_eV": 0.25, "gap_type": "indirect", "valence_top_at": "near k = (0.32, 0.3, 0)", "conduction_bottom_at": "near k = (0.06, 0, 0)", "least_direct_gap_eV": 0.53, "least_direct_gap_at": "near k = (0.14, 0, 0)", "band_gap_with_spin_orbit_eV": 0.28, "least_direct_gap_with_spin_orbit_eV": 0.5}, "ground_state": {"method": "r²SCAN", "program": "dft", "energy_above_hull_meV_per_atom": 14, "band_gap_eV": 0.17, "band_gap_with_spin_orbit_eV": 0.18, "magnetic_order": "none"}, "notes_on_the_results": {"notes": ["The coupling changes the ground state's gap by at most a third, and on average narrows its direct gaps by under a third of the least one, so the bands are taken not to be inverted by it.", "The remaining notes are on the crystal's structure and ground state.", "The crystal lies 14 meV per atom above another structure of this formula, one built by analogy in space group Pbca."]}, "run_times": {"this_property": ["HSE06 single point with band energies, 3 runs (12 atoms, 54 k-points): from 34 s (bands at 6 k-points) to 63 s (bands at 5 k-points) on 16 vCPUs (AMD EPYC), summing to 2.4 min.", "HSE06 single point (12 atoms, 54 k-points): 41 s on 16 vCPUs (Intel Xeon Platinum 8375C).", "HSE06+SOC single point with band energies, 3 runs (12 atoms, 54 k-points): from 3.7 min (bands at 5 k-points) to 5.9 min (bands at 7 k-points) on 32 vCPUs (AMD EPYC), summing to 15 min.", "Together these used 8.9 vCPU-hours."]}}